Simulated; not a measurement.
{"formula": "Sc4IrZn3", "space_group": "P4/mmm", "property": "plasma frequency and Fermi velocity", "method": {"name": "r²SCAN", "program": "The DFT code and BoltzTraP2 26.3.1", "known_error": "In our tests on 28 metals, its plasma frequencies missed the measured ones by 13% in the median and were mostly too high, most of all in the magnets Fe and FeSn, at 1.7 and 2.6 times the measured."}, "notes": ["BoltzTraP2 interpolated the bands from 360 irreducible k-points. The sums over the Fermi surface are at 300 K, without spin–orbit coupling. The plasma frequency is Drude's, unscreened. All electrons are taken to have one mean free path λ, which isn't calculated. Correlations that make electrons heavier are left out.", "These are the figures of the magnetic order that is given, and can change much with that order."], "caution": "The crystal's structure or ground state is in some doubt; see the notes after the results.", "values": {"plasma_frequency_eV": 4.47, "rms_fermi_velocity_1e5_m_per_s": 4.65, "resistivity_times_mean_free_path_1e-16_ohm_m2": 12.2, "lowest_plasma_frequency_eV": 4.09, "highest_plasma_frequency_eV": 4.64, "resistivity_times_mean_free_path_along_best_axis_1e-16_ohm_m2": 11.5, "resistivity_times_mean_free_path_along_worst_axis_1e-16_ohm_m2": 14.0, "spin_polarisation_of_current_percent": 11}, "structure": {"cell": {"a": 3.276, "c": 13.363}, "sites": [["Sc", "2g", 0, 0, 0.1179], ["Sc", "2g", 0, 0, 0.3727], ["Ir", "1c", 0.5, 0.5, 0], ["Zn", "1d", 0.5, 0.5, 0.5], ["Zn", "2h", 0.5, 0.5, 0.2471]], "relaxed_in": "r²SCAN", "starting_structure": "a guess, made by putting other elements into a known structure and scaling its cell"}, "ground_state": {"method": "r²SCAN", "program": "dft", "energy_above_hull_meV_per_atom": 18, "magnetic_order": "ferromagnetic", "kind_of_order_is_decided_in_this_method": false}, "notes_on_the_results": {"notes": ["The plasma frequency is 4.64 eV in the ab plane and 4.09 along c, with a root mean square of 4.47.", "The resistivity times λ is 11.5 × 10⁻¹⁶ Ω m² in the ab plane and 14.0 along c, with a harmonic mean of 12.2.", "The mean plasma frequency is 3.32 eV for the majority spin and 2.98 eV for the minority spin, which add in squares. In these sums the two spins have 0.32 and 0.31 states per eV and atom, with root-mean-square velocities of 4.86 and 4.43 × 10⁵ m/s. With one relaxation time, the current's spin polarisation is 11%, in favour of the majority spin.", "The remaining notes are on the crystal's structure and ground state.", "Another structure of this formula, one from Alexandria in space group P4/mmm too but with its atoms arranged differently, lies 16 meV per atom below the crystal.", "The magnetic order is undecided, since the lowest states are too close to rank with confidence. DFT often gives a metal weak moments that the real one lacks, so this one's may not be real."]}, "run_times": {"this_property": ["r²SCAN single point with band energies, 5 runs (8 atoms, 676 k-points, spin-polarised): from 13 s (bands at 156 k-points) to 30 s (bands at 320 k-points) on 16 vCPUs, summing to 97 s.", "BoltzTraP2, band interpolation and Boltzmann transport, 3 runs (8 atoms, 14 bands): from 11 s (156 irreducible k-points) to 14 s (360 irreducible k-points) on 4 vCPUs (AMD EPYC), summing to 37 s.", "Together these used 28 vCPU-minutes."]}}